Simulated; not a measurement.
{"formula": "Na2PdSeS", "space_group": "Cmc2_1", "property": "band gap", "method": {"name": "HSE06, without phonons or spin–orbit coupling, but for the values that name the coupling", "program": "dft", "known_error": "In our tests on nine compounds of Pd, Pt or Ir without moments, none an oxide, fluoride or chloride, HSE06 missed the measured gap by 0.3 eV on average, either way."}, "notes": ["HSE06's band edges were sought on its k-mesh, at points where the ground state's bands lie at or near their edges, and where its own levels pointed to a narrower gap. So a place that symmetry doesn't fix is usually taken from those bands, and is only rough.", "Coordinates of k are in the reciprocal axes of the conventional cell."], "values": {"band_gap_eV": 1.79, "gap_type": "indirect", "valence_top_at": "zone-boundary point k = (0, 1, 0)", "conduction_bottom_at": "near k = (0.25, 0, 0.03)", "least_direct_gap_eV": 2.36, "least_direct_gap_at": "near k = (0.22, 0.04, 0.02)", "band_gap_with_spin_orbit_eV": 1.75}, "structure": {"cell": {"a": 3.615, "b": 10.464, "c": 11.253}, "sites": [["Na", "4a", 0, 0.0723, 0], ["Na", "4a", 0, 0.3242, 0.2073], ["Pd", "4a", 0, 0.3625, 0.8863], ["Se", "4a", 0, 0.0486, 0.2619], ["S", "4a", 0, 0.2178, 0.5025]], "relaxed_in": "r²SCAN", "starting_structure": "a calculated one, made by putting other elements into a structure from the Materials Project or the Crystallography Open Database and relaxing it with the learned potential PET-OMat"}, "ground_state": {"method": "r²SCAN", "program": "dft", "energy_above_hull_meV_per_atom": 5, "band_gap_eV": 1.04, "magnetic_order": "none"}, "notes_on_the_results": {"notes": ["The gap with spin–orbit coupling is HSE06's, less the 0.04 eV that the coupling takes from the gap in r²SCAN on this structure."]}, "run_times": {"this_property": ["HSE06 single point with band energies (10 atoms, 96 k-points, bands at 2 k-points): 61 s on 16 vCPUs (Intel Xeon).", "r²SCAN+SOC single point with band energies (10 atoms, 48 k-points, with a search for the band edges over many further k-points): 44 s on 16 vCPUs (Intel Xeon).", "Together these used 28 vCPU-minutes.", "Of these, the runs added for a study of the band edges with spin–orbit coupling (methods run: r²SCAN+SOC) used 12 vCPU-minutes.", "A calculation may also rest on runs that weren't added for it."]}}